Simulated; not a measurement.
{"series": "Core levels after adsorption of imidazole on hydroxylated crystalline oxides", "what_changes": "the oxide", "about": "These values are gathered from the members' own records, and the series may have further members that aren't given here. A pair of members is compared in the methods that have both. The methods disagree on it if two put it in opposite orders, each by more than any stated margin, and it's otherwise too close to tell if one is within that margin. Signs are counted likewise. A percentage is null where the mean size is within the margin. Agreement between methods doesn't show that they're right.", "quantities": [{"quantity": "N 1s binding energy from the clean face's vacuum level, in eV", "methods_and_checks": ["Plane-wave PAW DFT in VASP 6.6.1, as the difference of total energies with and without a core hole, corrected on a surface for the hole's periodic images. Each functional takes the same structure, which r²SCAN+rVV10 in our DFT code relaxed, mostly from a learned potential's proposal. Each element's binding energies are tied to one measured line, so the functionals' agreement on their size shows little, and it's their changes between members that test them. The runs have a frozen core, and on our test molecules r²SCAN's 2p shifts of Al, Si, P and S were on average 6 to 7% larger than all-electron PySCF's, by up to 0.6 eV, and some metals' were off by as large a share or more. A small shift whose initial- and final-state parts nearly cancel can be off by a larger one. A member with unlike atoms of an element gives the sort that its note names. Unless the quantity names an element, that atom can be of another element from one member to the next, as the one that binds comes first. Outside metals each face has its own zero, its vacuum level, so a change of binding energy between faces includes that of their potentials, and spectra wouldn't show it as it stands. Members can differ in their site and coverage, and their own records have the known errors."], "members": [{"member": "α-cristobalite SiO₂(101) with 4.9 single silanols per nm²", "note": "1s of N in imidazole (which has no bond to the surface), bonded to 2 C; its sort is unchecked against measurements", "r²SCAN": 404.59, "HSE06": 404.63, "PBEsol": 404.67}, {"member": "hydroxylated anatase TiO₂(001), with 4.7 terminal OH per nm²", "note": "1s of N in imidazole, bonded to 2 C, and to Ti of the surface", "r²SCAN": 405.0, "HSE06": 405.11, "PBEsol": 405.05}, {"member": "hydroxylated monoclinic ZrO₂(-111), with 4.5 bridging OH per nm²", "note": "1s of N in imidazole, bonded to 2 C, and to Zr of the surface; its sort is unchecked against measurements", "r²SCAN": 404.35, "HSE06": 404.43, "PBEsol": 404.42}, {"member": "hydroxylated monoclinic HfO₂(-111), with 2.3 terminal OH and 2.3 bridging OH per nm²", "note": "1s of N in imidazole, bonded to 2 C, and to Hf of the surface; its sort is unchecked against measurements", "r²SCAN": 405.07, "HSE06": 405.15, "PBEsol": 405.13}], "agreement": {"margin": 0.1, "all methods": {"on_each_member's_sign": {"agree": 4, "disagree": 0}, "on_each_pair's_order": {"agree": 5, "disagree": 0, "too_close_to_tell": 1}}, "HSE06 against r²SCAN": {"on_each_member's_sign": {"agree": 4, "disagree": 0}, "on_each_pair's_order": {"agree": 5, "disagree": 0, "too_close_to_tell": 1}, "mean_difference": 0.0775, "mean_absolute_difference_as_percent_of_the_mean_size": 0.0, "mean_absolute_difference_in_changes_between_members_as_percent_of_their_mean_size": 8.2}, "PBEsol against r²SCAN": {"on_each_member's_sign": {"agree": 4, "disagree": 0}, "on_each_pair's_order": {"agree": 5, "disagree": 0, "too_close_to_tell": 1}, "mean_difference": 0.065, "mean_absolute_difference_as_percent_of_the_mean_size": 0.0, "mean_absolute_difference_in_changes_between_members_as_percent_of_their_mean_size": 3.9}}}, {"quantity": "shift from free imidazole's N bonded to 2 C, in eV", "methods_and_checks": ["Plane-wave PAW DFT in VASP 6.6.1, as the difference of total energies with and without a core hole, corrected on a surface for the hole's periodic images. Each functional takes the same structure, which r²SCAN+rVV10 in our DFT code relaxed, mostly from a learned potential's proposal. Each element's binding energies are tied to one measured line, so the functionals' agreement on their size shows little, and it's their changes between members that test them. The runs have a frozen core, and on our test molecules r²SCAN's 2p shifts of Al, Si, P and S were on average 6 to 7% larger than all-electron PySCF's, by up to 0.6 eV, and some metals' were off by as large a share or more. A small shift whose initial- and final-state parts nearly cancel can be off by a larger one. A member with unlike atoms of an element gives the sort that its note names. Unless the quantity names an element, that atom can be of another element from one member to the next, as the one that binds comes first. Outside metals each face has its own zero, its vacuum level, so a change of binding energy between faces includes that of their potentials, and spectra wouldn't show it as it stands. Members can differ in their site and coverage, and their own records have the known errors."], "members": [{"member": "α-cristobalite SiO₂(101) with 4.9 single silanols per nm²", "note": "1s of N in imidazole (which has no bond to the surface), bonded to 2 C; counted from free imidazole's N bonded to 2 C; its sort is unchecked against measurements", "r²SCAN": 0.26, "HSE06": 0.25, "PBEsol": 0.22}, {"member": "hydroxylated anatase TiO₂(001), with 4.7 terminal OH per nm²", "note": "1s of N in imidazole, bonded to 2 C, and to Ti of the surface; counted from free imidazole's N bonded to 2 C", "r²SCAN": 0.67, "HSE06": 0.73, "PBEsol": 0.6}, {"member": "hydroxylated monoclinic ZrO₂(-111), with 4.5 bridging OH per nm²", "note": "1s of N in imidazole, bonded to 2 C, and to Zr of the surface; counted from free imidazole's N bonded to 2 C; its sort is unchecked against measurements", "r²SCAN": 0.02, "HSE06": 0.05, "PBEsol": -0.02}, {"member": "hydroxylated monoclinic HfO₂(-111), with 2.3 terminal OH and 2.3 bridging OH per nm²", "note": "1s of N in imidazole, bonded to 2 C, and to Hf of the surface; counted from free imidazole's N bonded to 2 C; its sort is unchecked against measurements", "r²SCAN": 0.74, "HSE06": 0.77, "PBEsol": 0.68}], "agreement": {"margin": 0.1, "all methods": {"on_each_member's_sign": {"agree": 3, "disagree": 0, "too_close_to_tell": 1}, "on_each_pair's_order": {"agree": 5, "disagree": 0, "too_close_to_tell": 1}}, "HSE06 against r²SCAN": {"on_each_member's_sign": {"agree": 3, "disagree": 0, "too_close_to_tell": 1}, "on_each_pair's_order": {"agree": 5, "disagree": 0, "too_close_to_tell": 1}, "mean_difference": 0.0275, "mean_absolute_difference_as_percent_of_the_mean_size": 7.7, "mean_absolute_difference_in_changes_between_members_as_percent_of_their_mean_size": 8.2}, "PBEsol against r²SCAN": {"on_each_member's_sign": {"agree": 3, "disagree": 0, "too_close_to_tell": 1}, "on_each_pair's_order": {"agree": 5, "disagree": 0, "too_close_to_tell": 1}, "mean_difference": -0.0525, "mean_absolute_difference_as_percent_of_the_mean_size": 12.4, "mean_absolute_difference_in_changes_between_members_as_percent_of_their_mean_size": 4.3}}}, {"quantity": "C 1s binding energy from the clean face's vacuum level, in eV", "methods_and_checks": ["Plane-wave PAW DFT in VASP 6.6.1, as the difference of total energies with and without a core hole, corrected on a surface for the hole's periodic images. Each functional takes the same structure, which r²SCAN+rVV10 in our DFT code relaxed, mostly from a learned potential's proposal. Each element's binding energies are tied to one measured line, so the functionals' agreement on their size shows little, and it's their changes between members that test them. The runs have a frozen core, and on our test molecules r²SCAN's 2p shifts of Al, Si, P and S were on average 6 to 7% larger than all-electron PySCF's, by up to 0.6 eV, and some metals' were off by as large a share or more. A small shift whose initial- and final-state parts nearly cancel can be off by a larger one. A member with unlike atoms of an element gives the sort that its note names. Unless the quantity names an element, that atom can be of another element from one member to the next, as the one that binds comes first. Outside metals each face has its own zero, its vacuum level, so a change of binding energy between faces includes that of their potentials, and spectra wouldn't show it as it stands. Members can differ in their site and coverage, and their own records have the known errors."], "members": [{"member": "α-cristobalite SiO₂(101) with 4.9 single silanols per nm²", "note": "1s of C in imidazole (which has no bond to the surface), bonded to H and 2 N; its sort is unchecked against measurements", "r²SCAN": 291.83, "HSE06": 291.91, "PBEsol": 291.81}, {"member": "hydroxylated anatase TiO₂(001), with 4.7 terminal OH per nm²", "note": "1s of C in imidazole, bonded to H and 2 N", "r²SCAN": 292.21, "HSE06": 292.36, "PBEsol": 292.14}, {"member": "hydroxylated monoclinic ZrO₂(-111), with 4.5 bridging OH per nm²", "note": "1s of C in imidazole, bonded to H and 2 N; its sort is unchecked against measurements", "r²SCAN": 291.54, "HSE06": 291.67, "PBEsol": 291.5}, {"member": "hydroxylated monoclinic HfO₂(-111), with 2.3 terminal OH and 2.3 bridging OH per nm²", "note": "1s of C in imidazole, bonded to H and 2 N; its sort is unchecked against measurements", "r²SCAN": 292.26, "HSE06": 292.39, "PBEsol": 292.2}], "agreement": {"margin": 0.1, "all methods": {"on_each_member's_sign": {"agree": 4, "disagree": 0}, "on_each_pair's_order": {"agree": 5, "disagree": 0, "too_close_to_tell": 1}}, "HSE06 against r²SCAN": {"on_each_member's_sign": {"agree": 4, "disagree": 0}, "on_each_pair's_order": {"agree": 5, "disagree": 0, "too_close_to_tell": 1}, "mean_difference": 0.123, "mean_absolute_difference_as_percent_of_the_mean_size": 0.0, "mean_absolute_difference_in_changes_between_members_as_percent_of_their_mean_size": 8.3}, "PBEsol against r²SCAN": {"on_each_member's_sign": {"agree": 4, "disagree": 0}, "on_each_pair's_order": {"agree": 5, "disagree": 0, "too_close_to_tell": 1}, "mean_difference": -0.0475, "mean_absolute_difference_as_percent_of_the_mean_size": 0.0, "mean_absolute_difference_in_changes_between_members_as_percent_of_their_mean_size": 6.7}}}, {"quantity": "shift from free imidazole's C bonded to H and 2 N, in eV", "methods_and_checks": ["Plane-wave PAW DFT in VASP 6.6.1, as the difference of total energies with and without a core hole, corrected on a surface for the hole's periodic images. Each functional takes the same structure, which r²SCAN+rVV10 in our DFT code relaxed, mostly from a learned potential's proposal. Each element's binding energies are tied to one measured line, so the functionals' agreement on their size shows little, and it's their changes between members that test them. The runs have a frozen core, and on our test molecules r²SCAN's 2p shifts of Al, Si, P and S were on average 6 to 7% larger than all-electron PySCF's, by up to 0.6 eV, and some metals' were off by as large a share or more. A small shift whose initial- and final-state parts nearly cancel can be off by a larger one. A member with unlike atoms of an element gives the sort that its note names. Unless the quantity names an element, that atom can be of another element from one member to the next, as the one that binds comes first. Outside metals each face has its own zero, its vacuum level, so a change of binding energy between faces includes that of their potentials, and spectra wouldn't show it as it stands. Members can differ in their site and coverage, and their own records have the known errors."], "members": [{"member": "α-cristobalite SiO₂(101) with 4.9 single silanols per nm²", "note": "1s of C in imidazole (which has no bond to the surface), bonded to H and 2 N; counted from free imidazole's C bonded to H and 2 N; its sort is unchecked against measurements", "r²SCAN": -0.09, "HSE06": -0.09, "PBEsol": -0.14}, {"member": "hydroxylated anatase TiO₂(001), with 4.7 terminal OH per nm²", "note": "1s of C in imidazole, bonded to H and 2 N; counted from free imidazole's C bonded to H and 2 N", "r²SCAN": 0.29, "HSE06": 0.36, "PBEsol": 0.19}, {"member": "hydroxylated monoclinic ZrO₂(-111), with 4.5 bridging OH per nm²", "note": "1s of C in imidazole, bonded to H and 2 N; counted from free imidazole's C bonded to H and 2 N; its sort is unchecked against measurements", "r²SCAN": -0.38, "HSE06": -0.33, "PBEsol": -0.45}, {"member": "hydroxylated monoclinic HfO₂(-111), with 2.3 terminal OH and 2.3 bridging OH per nm²", "note": "1s of C in imidazole, bonded to H and 2 N; counted from free imidazole's C bonded to H and 2 N; its sort is unchecked against measurements", "r²SCAN": 0.34, "HSE06": 0.39, "PBEsol": 0.24}], "agreement": {"margin": 0.1, "all methods": {"on_each_member's_sign": {"agree": 3, "disagree": 0, "too_close_to_tell": 1}, "on_each_pair's_order": {"agree": 5, "disagree": 0, "too_close_to_tell": 1}}, "HSE06 against r²SCAN": {"on_each_member's_sign": {"agree": 3, "disagree": 0, "too_close_to_tell": 1}, "on_each_pair's_order": {"agree": 5, "disagree": 0, "too_close_to_tell": 1}, "mean_difference": 0.0425, "mean_absolute_difference_as_percent_of_the_mean_size": 15.5, "mean_absolute_difference_in_changes_between_members_as_percent_of_their_mean_size": 8.3}, "PBEsol against r²SCAN": {"on_each_member's_sign": {"agree": 3, "disagree": 0, "too_close_to_tell": 1}, "on_each_pair's_order": {"agree": 5, "disagree": 0, "too_close_to_tell": 1}, "mean_difference": -0.08, "mean_absolute_difference_as_percent_of_the_mean_size": 29.1, "mean_absolute_difference_in_changes_between_members_as_percent_of_their_mean_size": 7.1}}}, {"quantity": "shift from free imidazole's N bonded to H and 2 C, in eV", "methods_and_checks": ["Plane-wave PAW DFT in VASP 6.6.1, as the difference of total energies with and without a core hole, corrected on a surface for the hole's periodic images. Each functional takes the same structure, which r²SCAN+rVV10 in our DFT code relaxed, mostly from a learned potential's proposal. Each element's binding energies are tied to one measured line, so the functionals' agreement on their size shows little, and it's their changes between members that test them. The runs have a frozen core, and on our test molecules r²SCAN's 2p shifts of Al, Si, P and S were on average 6 to 7% larger than all-electron PySCF's, by up to 0.6 eV, and some metals' were off by as large a share or more. A small shift whose initial- and final-state parts nearly cancel can be off by a larger one. A member with unlike atoms of an element gives the sort that its note names. Unless the quantity names an element, that atom can be of another element from one member to the next, as the one that binds comes first. Outside metals each face has its own zero, its vacuum level, so a change of binding energy between faces includes that of their potentials, and spectra wouldn't show it as it stands. Members can differ in their site and coverage, and their own records have the known errors."], "members": [{"member": "α-cristobalite SiO₂(101) with 4.9 single silanols per nm²", "note": "1s of N in imidazole (which has no bond to the surface), bonded to H and 2 C; counted from free imidazole's N bonded to H and 2 C; its sort is unchecked against measurements", "r²SCAN": -0.48, "HSE06": -0.48, "PBEsol": -0.53}, {"member": "hydroxylated anatase TiO₂(001), with 4.7 terminal OH per nm²", "note": "1s of N in imidazole, bonded to H and 2 C; counted from free imidazole's N bonded to H and 2 C", "r²SCAN": 0.37, "HSE06": 0.44, "PBEsol": 0.28}, {"member": "hydroxylated monoclinic ZrO₂(-111), with 4.5 bridging OH per nm²", "note": "1s of N in imidazole, bonded to H and 2 C; counted from free imidazole's N bonded to H and 2 C; its sort is unchecked against measurements", "r²SCAN": -0.17, "HSE06": -0.14, "PBEsol": -0.24}, {"member": "hydroxylated monoclinic HfO₂(-111), with 2.3 terminal OH and 2.3 bridging OH per nm²", "note": "1s of N in imidazole, bonded to H and 2 C; counted from free imidazole's N bonded to H and 2 C; its sort is unchecked against measurements", "r²SCAN": 0.35, "HSE06": 0.38, "PBEsol": 0.27}], "agreement": {"margin": 0.1, "all methods": {"on_each_member's_sign": {"agree": 4, "disagree": 0}, "on_each_pair's_order": {"agree": 5, "disagree": 0, "too_close_to_tell": 1}}, "HSE06 against r²SCAN": {"on_each_member's_sign": {"agree": 4, "disagree": 0}, "on_each_pair's_order": {"agree": 5, "disagree": 0, "too_close_to_tell": 1}, "mean_difference": 0.0325, "mean_absolute_difference_as_percent_of_the_mean_size": 9.5, "mean_absolute_difference_in_changes_between_members_as_percent_of_their_mean_size": 6.8}, "PBEsol against r²SCAN": {"on_each_member's_sign": {"agree": 4, "disagree": 0}, "on_each_pair's_order": {"agree": 5, "disagree": 0, "too_close_to_tell": 1}, "mean_difference": -0.0725, "mean_absolute_difference_as_percent_of_the_mean_size": 21.2, "mean_absolute_difference_in_changes_between_members_as_percent_of_their_mean_size": 4.2}}}, {"quantity": "shift from free imidazole's C bonded to H, C and N, in eV", "methods_and_checks": ["Plane-wave PAW DFT in VASP 6.6.1, as the difference of total energies with and without a core hole, corrected on a surface for the hole's periodic images. Each functional takes the same structure, which r²SCAN+rVV10 in our DFT code relaxed, mostly from a learned potential's proposal. Each element's binding energies are tied to one measured line, so the functionals' agreement on their size shows little, and it's their changes between members that test them. The runs have a frozen core, and on our test molecules r²SCAN's 2p shifts of Al, Si, P and S were on average 6 to 7% larger than all-electron PySCF's, by up to 0.6 eV, and some metals' were off by as large a share or more. A small shift whose initial- and final-state parts nearly cancel can be off by a larger one. A member with unlike atoms of an element gives the sort that its note names. Unless the quantity names an element, that atom can be of another element from one member to the next, as the one that binds comes first. Outside metals each face has its own zero, its vacuum level, so a change of binding energy between faces includes that of their potentials, and spectra wouldn't show it as it stands. Members can differ in their site and coverage, and their own records have the known errors."], "members": [{"member": "α-cristobalite SiO₂(101) with 4.9 single silanols per nm²", "note": "1s of C in imidazole (which has no bond to the surface), bonded to H, C and N; counted from free imidazole's C bonded to H, C and N (the one at 290.84 eV in r²SCAN, 1.37 and 1.37 Å from its heavy neighbours); its sort is unchecked against measurements. Of its like atoms that share a line, only the one with the hole gives the shift. They differ in the gas, so a step to another member can include a change of atom.", "r²SCAN": -0.05, "HSE06": -0.06, "PBEsol": -0.1}, {"member": "hydroxylated anatase TiO₂(001), with 4.7 terminal OH per nm²", "note": "1s of C in imidazole, bonded to H, C and N; the mean of 1 at 0.30 and 1 at 0.27 in r²SCAN; counted from free imidazole's C bonded to H, C and N (the one at 290.84 eV in r²SCAN, 1.37 and 1.37 Å from its heavy neighbours) and free imidazole's C bonded to H, C and N (the one at 291.27 eV in r²SCAN, 1.37 and 1.37 Å from its heavy neighbours)", "r²SCAN": 0.28, "HSE06": 0.33, "PBEsol": 0.19}, {"member": "hydroxylated monoclinic ZrO₂(-111), with 4.5 bridging OH per nm²", "note": "1s of C in imidazole, bonded to H, C and N; the mean of 1 at -0.24 and 1 at -0.20 in r²SCAN; counted from free imidazole's C bonded to H, C and N (the one at 290.84 eV in r²SCAN, 1.37 and 1.37 Å from its heavy neighbours) and free imidazole's C bonded to H, C and N (the one at 291.27 eV in r²SCAN, 1.37 and 1.37 Å from its heavy neighbours); its sort is unchecked against measurements", "r²SCAN": -0.22, "HSE06": -0.2, "PBEsol": -0.29}, {"member": "hydroxylated monoclinic HfO₂(-111), with 2.3 terminal OH and 2.3 bridging OH per nm²", "note": "1s of C in imidazole, bonded to H, C and N; the mean of 1 at 0.39 and 1 at 0.39 in r²SCAN; counted from free imidazole's C bonded to H, C and N (the one at 290.84 eV in r²SCAN, 1.37 and 1.37 Å from its heavy neighbours) and free imidazole's C bonded to H, C and N (the one at 291.27 eV in r²SCAN, 1.37 and 1.37 Å from its heavy neighbours); its sort is unchecked against measurements", "r²SCAN": 0.39, "HSE06": 0.41, "PBEsol": 0.31}], "agreement": {"margin": 0.1, "all methods": {"on_each_member's_sign": {"agree": 3, "disagree": 0, "too_close_to_tell": 1}, "on_each_pair's_order": {"agree": 5, "disagree": 0, "too_close_to_tell": 1}}, "HSE06 against r²SCAN": {"on_each_member's_sign": {"agree": 3, "disagree": 0, "too_close_to_tell": 1}, "on_each_pair's_order": {"agree": 5, "disagree": 0, "too_close_to_tell": 1}, "mean_difference": 0.02, "mean_absolute_difference_as_percent_of_the_mean_size": 10.6, "mean_absolute_difference_in_changes_between_members_as_percent_of_their_mean_size": 8.3}, "PBEsol against r²SCAN": {"on_each_member's_sign": {"agree": 3, "disagree": 0, "too_close_to_tell": 1}, "on_each_pair's_order": {"agree": 6, "disagree": 0}, "mean_difference": -0.0725, "mean_absolute_difference_as_percent_of_the_mean_size": 30.9, "mean_absolute_difference_in_changes_between_members_as_percent_of_their_mean_size": 6.0}}}, {"quantity": "shift from the substrate's own line, of a surface atom that the species has changed, in eV", "methods_and_checks": ["Plane-wave PAW DFT in VASP 6.6.1, as the difference of total energies with and without a core hole, corrected on a surface for the hole's periodic images. Each functional takes the same structure, which r²SCAN+rVV10 in our DFT code relaxed, mostly from a learned potential's proposal. Each element's binding energies are tied to one measured line, so the functionals' agreement on their size shows little, and it's their changes between members that test them. The runs have a frozen core, and on our test molecules r²SCAN's 2p shifts of Al, Si, P and S were on average 6 to 7% larger than all-electron PySCF's, by up to 0.6 eV, and some metals' were off by as large a share or more. A small shift whose initial- and final-state parts nearly cancel can be off by a larger one. A member with unlike atoms of an element gives the sort that its note names. Unless the quantity names an element, that atom can be of another element from one member to the next, as the one that binds comes first. Outside metals each face has its own zero, its vacuum level, so a change of binding energy between faces includes that of their potentials, and spectra wouldn't show it as it stands. Members can differ in their site and coverage, and their own records have the known errors."], "members": [{"member": "hydroxylated anatase TiO₂(001), with 4.7 terminal OH per nm²", "note": "2p3/2 of surface Ti bonded to 5 O, and to N of the species", "r²SCAN": -0.02, "HSE06": -0.07, "PBEsol": 0.01}, {"member": "hydroxylated monoclinic ZrO₂(-111), with 4.5 bridging OH per nm²", "note": "3d5/2 of surface Zr bonded to 6 O, and to N of the species; its sort is unchecked against measurements", "r²SCAN": -0.27, "HSE06": -0.29, "PBEsol": -0.25}, {"member": "hydroxylated monoclinic HfO₂(-111), with 2.3 terminal OH and 2.3 bridging OH per nm²", "note": "4f7/2 of surface Hf bonded to 6 O, and to N of the species; its sort is unchecked against measurements", "r²SCAN": 0.18, "HSE06": 0.19, "PBEsol": 0.17}], "agreement": {"margin": 0.1, "all methods": {"on_each_member's_sign": {"agree": 2, "disagree": 0, "too_close_to_tell": 1}, "on_each_pair's_order": {"agree": 3, "disagree": 0}}, "HSE06 against r²SCAN": {"on_each_member's_sign": {"agree": 2, "disagree": 0, "too_close_to_tell": 1}, "on_each_pair's_order": {"agree": 3, "disagree": 0}, "mean_difference": -0.02, "mean_absolute_difference_as_percent_of_the_mean_size": 17.0, "mean_absolute_difference_in_changes_between_members_as_percent_of_their_mean_size": 13.3}, "PBEsol against r²SCAN": {"on_each_member's_sign": {"agree": 2, "disagree": 0, "too_close_to_tell": 1}, "on_each_pair's_order": {"agree": 3, "disagree": 0}, "mean_difference": 0.0133, "mean_absolute_difference_as_percent_of_the_mean_size": 12.8, "mean_absolute_difference_in_changes_between_members_as_percent_of_their_mean_size": 8.9}}}]}